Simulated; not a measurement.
{"formula": "Tl3Mn2Cl2F5", "space_group": "I4/mmm", "property": "band gap", "method": {"name": "HSE06, without phonons or spin–orbit coupling, but for the values that name the coupling", "program": "dft", "known_error": "In our tests on 44 magnetic insulators of 3d metals, HSE06 missed the measured gap, mostly an edge of absorption, by 0.7 eV on average, and was usually too wide."}, "notes": ["Whether the gap is direct is judged in the zone of the magnetic cell, which is twice as large as the crystal's primitive cell and folds its bands.", "Excitations within a partly filled d shell can absorb light far below this gap.", "That is with the moments along c, and is only an estimate, since a magnet's band edges may be other states in the two methods.", "The remaining notes are on the crystal's structure and ground state.", "r²SCAN+U+rVV10 can choose the wrong magnetic order, or give one to a crystal that really has none."], "values": {"band_gap_eV": 3.99, "gap_type": "indirect", "least_direct_gap_eV": 4.09, "band_gap_with_spin_orbit_eV": 3.8, "sizes_of_the_largest_moments_within_atomic_spheres_μB": {"Mn": 4.21}}, "structure": {"cell": {"a": 4.31, "c": 23.944}, "sites": [["Tl", "2a", 0, 0, 0], ["Tl", "4e", 0, 0, 0.1712], ["Mn", "4e", 0, 0, 0.4133], ["Cl", "4e", 0, 0, 0.3062], ["F", "2b", 0, 0, 0.5], ["F", "8g", 0, 0.5, 0.0846]], "relaxed_in": "r²SCAN+U+rVV10 (U = 1.7 eV on Mn)", "starting_structure": "a calculated one from the Alexandria database"}, "ground_state": {"method": "r²SCAN+U+rVV10", "program": "dft", "energy_above_hull_meV_per_atom": 17, "band_gap_eV": 3.41, "band_gap_with_spin_orbit_eV": 3.22, "magnetic_order": "antiferromagnetic"}, "notes_on_the_results": {"notes": ["The gap with spin–orbit coupling is HSE06's, less the 0.19 eV that the coupling takes from the gap in r²SCAN+U+rVV10 on this structure."]}, "run_times": {"this_property": ["HSE06 single point with band energies (24 atoms, 15 k-points, bands at 6 k-points, spin-polarised): 79 s on 16 vCPUs (AMD EPYC)."]}}